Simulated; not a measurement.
{"material": "Ag on CdSe(000-1)", "family": "semiconductors under one contact", "design": {"semiconductor": "CdSe", "face": "(000-1)", "contact": "Ag"}, "name": "Ag on CdSe(000-1)", "semiconductor": "CdSe", "semiconductor_face": "(000-1)", "contact": "Ag", "contact_structure": "fcc", "contact_space_group": "Fm-3m", "spin": "none, so any magnetic order is left out", "terminating_element": null, "segregated_element": null, "method": "Periodic cells of alternating semiconductor and contact, each with two interfaces and its own orientation of the contact, which takes the strain. The learned potential PET-MAD chose each cell's endings and arrangement. Our DFT code then relaxed all but the semiconductor's middle in r²SCAN (PAW, 480 eV). A barrier joins r²SCAN's Fermi level to the bulk's HSE06 band edges through the electrostatic potential in that middle, with spin–orbit coupling in the valence edge. It is the named face's, and the interface energy is the mean of that face's and the opposite one's. The interface energy is against the bulk semiconductor and the strained contact, whose strain energy is the learned potential's, at the chemical potentials given, which are in the middle of any range that is left free, and against the pure element for any added atoms. That with no reservoir has each cell at the potentials that favour it least, of those that the two crystals allow. A relaxation has settled once its forces are under 0.12 eV/Å and the next step promises under 0.03 eV, or once they are under 0.35 eV/Å and two steps have gained under 0.03 eV.", "check_against_measurements": {"summary": "The calculated electron barriers were compared with 84 published values, for cleanly laid metals and a few silicides on 16 semiconductors, and their difference between two semiconductors under one contact was 0.42 eV off (root mean square), or 0.38 eV without two partly finished cases. Diamond, SiC, GaN and ZnO were then set aside, as their barriers had been 0.6 to 1.2 eV off in separate checks of changing the contact, and on the other eleven it was 0.30 eV off, against 0.58 eV for predicting none, with barriers that were 0.16 eV too low on average, and nearly 0.4 eV on ZnS, ZnTe and CdTe. The difference between two contacts on one III–V crystal was worse than predicting none, and so was that between two nitrides or other such compounds on Si or Ge. On Ge, counting a later comparison, six of the seven contacts that were calculated under 0.35 eV measure 0.49 to 0.60. The ordered alloys, InAs, GaSb, AlSb, AlP, BP, BAs, BeTe, CdSe, the polar faces of CdS, compound contacts on any of these but Si and Ge, hole barriers, interface energies and the effect of changing the face are unchecked.", "properties": {"electron barrier": {"bar": "missed, with an error in a change of 0.42 eV, against a bar of 0.40 and 1.50 for predicting no change, once two partly finished cases are counted", "least_change_taken_as_resolved": "0.45 eV"}}, "failed": {"a barrier's change between two contacts on one III–V crystal": "an error in a change of 0.22 eV, against a bar of 0.40 and 0.17 for predicting no change", "a barrier's change between two nitrides or other such compounds on Si or Ge": "an error in a change of 0.36 eV, against a bar of 0.40 and 0.26 for predicting no change"}}, "notes": ["on this polar face the barrier is rough, as the potential's slope in the semiconductor's middle is followed in a straight line to the face", "every interface is clean and at 0 K; the search lets the outer 3 to 4 Å of each crystal mix, which for a reactive metal can take up most or all of the contact, as that may be only 11 Å thick", "the search is short and can miss the lowest arrangement, and the barriers have no image lowering or band bending", "the k-mesh is shifted to leave out the zone's centre, so states at a band's very edge aren't sampled; a negative barrier means that the Fermi level lies in the band, and its size is rough", "VASP supplied the band edges' small steps from the k-mesh to the true extrema, and the spin–orbit shift", "the search could add or remove outer atoms, so the element that meets the contact needn't be the one that usually ends this face"], "caution": "Some of these results are doubtful; see the notes after them.", "electron_barrier_eV": -0.17, "hole_barrier_eV": 1.58, "hse06_band_gap_eV": 1.41, "interface_energy_J_per_m2": 0.55, "interface_energy_with_no_reservoir_J_per_m2": 0.88, "values_are": "means over the cells", "cells_without_a_result": 0, "barrier_standard_error_eV": 0.1, "barrier_standard_error_is": "from the 0.14 eV by which such a contact's cells usually scatter", "chemical_potentials_against_the_elements_eV": {"Cd": -0.76, "Se": -0.76, "Ag": 0.0}, "cells": [{"contact_face": "(111)", "contact_strains_percent": [-0.2, -0.2], "area_angstrom2": 65.4, "formula": "Ag51Cd29Se32", "electron_barrier_eV": -0.19, "hole_barrier_eV": 1.61, "interface_energy_J_per_m2": 0.56, "rough_electron_barrier_at_the_opposite_face_eV": 0.52, "k_mesh": [4, 4, 1], "largest_force_eV_per_angstrom": 0.035, "relaxation_settled": true, "thickest_mixed_layer_angstrom": 0.0, "contact_atoms": 51, "contact_atoms_over_3.6_angstrom_from_the_semiconductors": 33, "structure_from_the_learned_potential": {"lattice_angstrom": [[8.692, 0.0, 0.0], [4.346, 7.528, 0.0], [2.268, -1.127, 40.521]], "species": ["Ag", "Ag", "Ag", "Ag", "Ag", "Ag", "Ag", "Ag", "Ag", "Ag", "Ag", "Ag", "Ag", "Ag", "Ag", "Cd", "Se", "Se", "Se", "Se", "Cd", "Cd", "Cd", "Cd", "Se", "Se", "Se", "Se", "Cd", "Cd", "Cd", "Cd", "Se", "Se", "Se", "Se", "Cd", "Cd", "Cd", "Cd", "Se", "Se", "Se", "Se", "Cd", "Cd", "Cd", "Cd", "Se", "Se", "Se", "Se", "Cd", "Cd", "Cd", "Cd", "Se", "Se", "Se", "Se", "Cd", "Cd", "Cd", "Cd", "Se", "Se", "Se", "Se", "Cd", "Cd", "Cd", "Cd", "Se", "Se", "Se", "Se", "Ag", "Ag", "Ag", "Ag", "Ag", "Ag", "Ag", "Ag", "Ag", "Ag", "Ag", "Ag", "Ag", "Ag", "Ag", "Ag", "Ag", "Ag", "Ag", "Ag", "Ag", "Ag", "Ag", "Ag", "Ag", "Ag", "Ag", "Ag", "Ag", "Ag", "Ag", "Ag", "Ag", "Ag", "Ag", "Ag"], "cartesian_positions_angstrom": [[11.585, 5.78, -15.77], [5.772, 5.779, -15.767], [4.332, 3.282, -15.689], [10.13, 3.293, -15.622], [7.226, 3.292, -15.622], [8.678, 5.815, -15.603], [5.779, 0.784, -15.587], [2.886, 0.784, -15.586], [8.678, 0.755, -15.596], [4.331, 5.072, -13.433], [10.541, 6.437, -13.293], [8.68, 4.182, -13.267], [6.812, 6.437, -13.286], [7.211, 1.634, -13.234], [1.454, 1.637, -13.234], [4.332, 2.228, -13.057], [4.336, 7.357, -11.994], [6.373, 3.838, -11.981], [2.295, 3.842, -11.98], [8.681, 7.473, -11.828], [4.35, 7.516, -9.339], [6.508, 3.766, -9.308], [2.185, 3.771, -9.306], [4.347, 0.004, -9.173], [6.544, 1.264, -8.423], [8.69, 4.993, -8.424], [2.147, 1.267, -8.423], [4.346, 5.023, -8.416], [6.519, 1.255, -5.757], [8.692, 5.018, -5.757], [2.173, 1.255, -5.757], [4.346, 5.018, -5.757], [0.0, 0.0, -4.877], [2.173, 3.764, -4.877], [4.346, 0.0, -4.877], [6.519, 3.764, -4.877], [0.0, 0.0, -2.212], [2.173, 3.764, -2.212], [4.346, 0.0, -2.212], [6.519, 3.764, -2.212], [6.519, 1.255, -1.332], [8.692, 5.018, -1.332], [2.173, 1.255, -1.332], [4.346, 5.018, -1.332], [6.519, 1.255, 1.332], [8.692, 5.018, 1.332], [2.173, 1.255, 1.332], [4.346, 5.018, 1.332], [0.0, 0.0, 2.212], [2.173, 3.764, 2.212], [4.346, 0.0, 2.212], [6.519, 3.764, 2.212], [0.0, 0.0, 4.877], [2.173, 3.764, 4.877], [4.346, 0.0, 4.877], [6.519, 3.764, 4.877], [6.519, 1.255, 5.757], [8.692, 5.018, 5.757], [2.173, 1.255, 5.757], [4.346, 5.018, 5.757], [6.525, 1.247, 8.395], [8.706, 5.024, 8.394], [2.18, 1.257, 8.407], [4.344, 5.025, 8.395], [6.525, 3.766, 9.271], [10.871, 3.775, 9.3], [8.705, 7.525, 9.299], [13.037, 7.526, 9.3], [6.527, 3.759, 11.887], [8.715, 7.517, 11.936], [10.876, 3.784, 11.938], [13.038, 7.524, 11.939], [2.185, 1.258, 12.767], [4.38, 5.009, 12.915], [6.528, 1.278, 12.917], [8.675, 5.004, 12.923], [5.153, 6.339, 15.346], [8.049, 1.323, 15.346], [5.15, 1.324, 15.353], [8.049, 6.339, 15.353], [9.498, 3.83, 15.355], [2.255, 1.322, 15.365], [3.705, 3.829, 15.357], [10.948, 6.338, 15.377], [6.602, 3.833, 15.41], [3.709, 2.16, 17.679], [9.496, 2.16, 17.681], [6.603, 7.172, 17.684], [12.402, 7.18, 17.71], [9.495, 7.179, 17.712], [10.948, 4.661, 17.711], [6.604, 2.157, 17.737], [5.154, 4.67, 17.739], [8.053, 4.669, 17.744], [3.7, 0.49, 20.087], [6.602, 5.516, 20.092], [5.143, 2.987, 20.087], [0.812, 0.49, 20.085], [3.699, 5.508, 20.105], [2.256, 2.986, 20.079], [6.602, 0.482, 20.109], [9.506, 5.509, 20.108], [8.061, 2.987, 20.09], [2.255, 1.317, 22.501], [5.154, 6.358, 22.474], [3.687, 3.822, 22.464], [8.058, 1.318, 22.488], [10.947, 6.345, 22.518], [9.516, 3.822, 22.466], [5.145, 1.319, 22.488], [8.049, 6.358, 22.476], [6.602, 3.82, 22.415]]}, "structure_relaxed_in_r2scan": {"lattice_angstrom": [[8.692, 0.0, 0.0], [4.346, 7.528, 0.0], [2.236, -1.157, 40.475]], "species": ["Ag", "Ag", "Ag", "Ag", "Ag", "Ag", "Ag", "Ag", "Ag", "Ag", "Ag", "Ag", "Ag", "Ag", "Ag", "Cd", "Se", "Se", "Se", "Se", "Cd", "Cd", "Cd", "Cd", "Se", "Se", "Se", "Se", "Cd", "Cd", "Cd", "Cd", "Se", "Se", "Se", "Se", "Cd", "Cd", "Cd", "Cd", "Se", "Se", "Se", "Se", "Cd", "Cd", "Cd", "Cd", "Se", "Se", "Se", "Se", "Cd", "Cd", "Cd", "Cd", "Se", "Se", "Se", "Se", "Cd", "Cd", "Cd", "Cd", "Se", "Se", "Se", "Se", "Cd", "Cd", "Cd", "Cd", "Se", "Se", "Se", "Se", "Ag", "Ag", "Ag", "Ag", "Ag", "Ag", "Ag", "Ag", "Ag", "Ag", "Ag", "Ag", "Ag", "Ag", "Ag", "Ag", "Ag", "Ag", "Ag", "Ag", "Ag", "Ag", "Ag", "Ag", "Ag", "Ag", "Ag", "Ag", "Ag", "Ag", "Ag", "Ag", "Ag", "Ag", "Ag", "Ag"], "cartesian_positions_angstrom": [[11.584, 5.791, -15.755], [5.774, 5.793, -15.749], [4.332, 3.293, -15.703], [10.132, 3.299, -15.616], [7.221, 3.3, -15.616], [8.679, 5.824, -15.604], [5.773, 0.785, -15.587], [2.892, 0.786, -15.583], [8.677, 0.762, -15.606], [4.33, 5.067, -13.4], [10.53, 6.43, -13.285], [8.675, 4.186, -13.288], [6.819, 6.43, -13.269], [7.218, 1.625, -13.276], [1.447, 1.621, -13.264], [4.332, 2.212, -13.114], [4.328, 7.367, -11.985], [6.386, 3.82, -11.975], [2.275, 3.821, -11.976], [8.679, 7.484, -11.817], [4.353, 7.515, -9.339], [6.51, 3.766, -9.314], [2.186, 3.768, -9.316], [4.352, 0.004, -9.172], [6.549, 1.263, -8.409], [8.692, 4.992, -8.411], [2.151, 1.264, -8.41], [4.347, 5.019, -8.406], [6.519, 1.255, -5.757], [8.692, 5.018, -5.757], [2.173, 1.255, -5.757], [4.346, 5.018, -5.757], [0.0, 0.0, -4.877], [2.173, 3.764, -4.877], [4.346, 0.0, -4.877], [6.519, 3.764, -4.877], [0.0, 0.0, -2.212], [2.173, 3.764, -2.212], [4.346, 0.0, -2.212], [6.519, 3.764, -2.212], [6.519, 1.255, -1.332], [8.692, 5.018, -1.332], [2.173, 1.255, -1.332], [4.346, 5.018, -1.332], [6.519, 1.255, 1.332], [8.692, 5.018, 1.332], [2.173, 1.255, 1.332], [4.346, 5.018, 1.332], [0.0, 0.0, 2.212], [2.173, 3.764, 2.212], [4.346, 0.0, 2.212], [6.519, 3.764, 2.212], [0.0, 0.0, 4.877], [2.173, 3.764, 4.877], [4.346, 0.0, 4.877], [6.519, 3.764, 4.877], [6.519, 1.255, 5.757], [8.692, 5.018, 5.757], [2.173, 1.255, 5.757], [4.346, 5.018, 5.757], [6.523, 1.254, 8.406], [8.697, 5.021, 8.404], [2.176, 1.256, 8.418], [4.348, 5.022, 8.406], [6.525, 3.767, 9.283], [10.871, 3.775, 9.282], [8.704, 7.526, 9.282], [13.038, 7.527, 9.287], [6.536, 3.77, 11.928], [8.728, 7.529, 11.935], [10.886, 3.798, 11.935], [13.045, 7.531, 11.941], [2.194, 1.27, 12.754], [4.377, 5.023, 12.912], [6.537, 1.275, 12.909], [8.695, 5.021, 12.916], [5.157, 6.344, 15.381], [8.055, 1.322, 15.381], [5.161, 1.326, 15.385], [8.054, 6.34, 15.385], [9.501, 3.836, 15.383], [2.26, 1.322, 15.39], [3.712, 3.836, 15.386], [10.957, 6.345, 15.43], [6.606, 3.833, 15.455], [3.725, 2.168, 17.705], [9.503, 2.171, 17.709], [6.614, 7.173, 17.713], [12.414, 7.186, 17.737], [9.507, 7.184, 17.741], [10.957, 4.669, 17.741], [6.614, 2.163, 17.757], [5.166, 4.674, 17.76], [8.061, 4.674, 17.767], [3.696, 0.488, 20.088], [6.599, 5.512, 20.103], [5.142, 2.984, 20.096], [0.81, 0.487, 20.089], [3.699, 5.506, 20.099], [2.253, 2.981, 20.083], [6.601, 0.479, 20.102], [9.502, 5.506, 20.1], [8.058, 2.986, 20.096], [2.23, 1.304, 22.476], [5.125, 6.34, 22.449], [3.663, 3.807, 22.445], [8.035, 1.3, 22.452], [10.925, 6.328, 22.478], [9.489, 3.812, 22.447], [5.12, 1.297, 22.456], [8.031, 6.342, 22.455], [6.576, 3.806, 22.408]]}}, {"contact_face": "(111)", "contact_strains_percent": [-2.0, -2.0], "area_angstrom2": 49.1, "formula": "Ag40Cd21Se24", "electron_barrier_eV": -0.15, "hole_barrier_eV": 1.56, "interface_energy_J_per_m2": 0.55, "rough_electron_barrier_at_the_opposite_face_eV": 0.68, "k_mesh": [4, 4, 1], "largest_force_eV_per_angstrom": 0.033, "relaxation_settled": true, "thickest_mixed_layer_angstrom": 0.0, "contact_atoms": 40, "contact_atoms_over_3.6_angstrom_from_the_semiconductors": 28, "structure_from_the_learned_potential": {"lattice_angstrom": [[6.519, 3.764, 0.0], [-6.519, 3.764, 0.0], [2.74, 0.622, 40.53]], "species": ["Ag", "Ag", "Ag", "Ag", "Ag", "Ag", "Ag", "Ag", "Ag", "Ag", "Ag", "Ag", "Se", "Se", "Se", "Cd", "Cd", "Cd", "Se", "Se", "Se", "Cd", "Cd", "Cd", "Se", "Se", "Se", "Cd", "Cd", "Cd", "Se", "Se", "Se", "Cd", "Cd", "Cd", "Se", "Se", "Se", "Cd", "Cd", "Cd", "Se", "Se", "Se", "Cd", "Cd", "Cd", "Se", "Se", "Se", "Cd", "Cd", "Cd", "Se", "Se", "Se", "Ag", "Ag", "Ag", "Ag", "Ag", "Ag", "Ag", "Ag", "Ag", "Ag", "Ag", "Ag", "Ag", "Ag", "Ag", "Ag", "Ag", "Ag", "Ag", "Ag", "Ag", "Ag", "Ag", "Ag", "Ag", "Ag", "Ag", "Ag"], "cartesian_positions_angstrom": [[2.813, 1.934, -15.577], [-0.922, 5.173, -15.571], [4.66, 4.084, -15.577], [0.009, 2.476, -15.491], [-5.58, 3.559, -15.442], [1.868, 4.62, -15.429], [-2.78, 3.013, -15.433], [-2.164, 6.247, -13.238], [1.497, 1.568, -13.096], [-1.539, 1.655, -13.099], [0.05, 4.208, -13.086], [2.165, 6.247, -13.046], [-2.325, 3.887, -11.936], [-0.051, 7.311, -11.932], [2.38, 3.799, -11.934], [-2.162, 3.762, -9.285], [0.0, 0.008, -9.284], [2.17, 3.757, -9.283], [2.172, 1.251, -8.421], [-2.174, 1.258, -8.421], [0.004, 5.018, -8.422], [2.173, 1.255, -5.757], [-2.173, 1.255, -5.757], [0.0, 5.018, -5.757], [-2.173, 3.764, -4.877], [0.0, 0.0, -4.877], [2.173, 3.764, -4.877], [-2.173, 3.764, -2.212], [0.0, 0.0, -2.212], [2.173, 3.764, -2.212], [2.173, 1.255, -1.332], [-2.173, 1.255, -1.332], [0.0, 5.018, -1.332], [2.173, 1.255, 1.332], [-2.173, 1.255, 1.332], [0.0, 5.018, 1.332], [-2.173, 3.764, 2.212], [0.0, 0.0, 2.212], [2.173, 3.764, 2.212], [-2.173, 3.764, 4.877], [0.0, 0.0, 4.877], [2.173, 3.764, 4.877], [2.173, 1.255, 5.757], [-2.173, 1.255, 5.757], [0.0, 5.018, 5.757], [2.181, 1.25, 8.408], [-2.165, 1.261, 8.399], [-0.003, 5.021, 8.398], [2.176, 3.773, 9.278], [6.517, 3.762, 9.3], [-2.162, 3.762, 9.312], [2.185, 3.762, 11.903], [6.511, 3.768, 11.931], [-2.15, 3.774, 11.95], [2.176, 1.259, 12.801], [4.337, 5.014, 12.925], [0.03, 5.029, 12.945], [-3.144, 2.567, 15.376], [2.433, 1.491, 15.4], [-1.297, 4.727, 15.386], [1.493, 4.177, 15.38], [0.58, 6.871, 15.382], [4.29, 3.649, 15.387], [-0.36, 2.025, 15.4], [-2.829, 4.182, 17.75], [2.747, 3.106, 17.753], [1.824, 5.795, 17.761], [-0.982, 6.338, 17.765], [0.885, 0.95, 17.775], [-0.044, 3.639, 17.783], [-1.908, 1.496, 17.809], [0.263, 5.252, 20.17], [-4.384, 3.639, 20.17], [-0.666, 0.414, 20.186], [3.052, 4.711, 20.189], [-2.529, 5.792, 20.18], [1.196, 2.56, 20.187], [-1.6, 3.106, 20.196], [0.578, 6.864, 22.557], [2.452, 1.485, 22.597], [-0.361, 2.03, 22.614], [-3.143, 2.564, 22.612], [4.296, 3.651, 22.601], [1.496, 4.165, 22.601], [-1.288, 4.708, 22.609]]}, "structure_relaxed_in_r2scan": {"lattice_angstrom": [[6.519, 3.764, 0.0], [-6.519, 3.764, 0.0], [2.761, 0.563, 40.524]], "species": ["Ag", "Ag", "Ag", "Ag", "Ag", "Ag", "Ag", "Ag", "Ag", "Ag", "Ag", "Ag", "Se", "Se", "Se", "Cd", "Cd", "Cd", "Se", "Se", "Se", "Cd", "Cd", "Cd", "Se", "Se", "Se", "Cd", "Cd", "Cd", "Se", "Se", "Se", "Cd", "Cd", "Cd", "Se", "Se", "Se", "Cd", "Cd", "Cd", "Se", "Se", "Se", "Cd", "Cd", "Cd", "Se", "Se", "Se", "Cd", "Cd", "Cd", "Se", "Se", "Se", "Ag", "Ag", "Ag", "Ag", "Ag", "Ag", "Ag", "Ag", "Ag", "Ag", "Ag", "Ag", "Ag", "Ag", "Ag", "Ag", "Ag", "Ag", "Ag", "Ag", "Ag", "Ag", "Ag", "Ag", "Ag", "Ag", "Ag", "Ag"], "cartesian_positions_angstrom": [[2.808, 1.936, -15.574], [-0.929, 5.173, -15.57], [4.656, 4.079, -15.58], [0.004, 2.475, -15.484], [-5.581, 3.558, -15.44], [1.864, 4.618, -15.433], [-2.781, 3.013, -15.439], [-2.157, 6.249, -13.229], [1.506, 1.556, -13.109], [-1.556, 1.621, -13.104], [0.051, 4.211, -13.109], [2.165, 6.246, -13.062], [-2.302, 3.869, -11.943], [-0.034, 7.319, -11.908], [2.362, 3.788, -11.933], [-2.151, 3.759, -9.298], [0.005, 0.016, -9.275], [2.17, 3.754, -9.289], [2.185, 1.25, -8.404], [-2.173, 1.259, -8.405], [0.009, 5.019, -8.405], [2.173, 1.255, -5.757], [-2.173, 1.255, -5.757], [0.0, 5.018, -5.757], [-2.173, 3.764, -4.877], [0.0, 0.0, -4.877], [2.173, 3.764, -4.877], [-2.173, 3.764, -2.212], [0.0, 0.0, -2.212], [2.173, 3.764, -2.212], [2.173, 1.255, -1.332], [-2.173, 1.255, -1.332], [0.0, 5.018, -1.332], [2.173, 1.255, 1.332], [-2.173, 1.255, 1.332], [0.0, 5.018, 1.332], [-2.173, 3.764, 2.212], [0.0, 0.0, 2.212], [2.173, 3.764, 2.212], [-2.173, 3.764, 4.877], [0.0, 0.0, 4.877], [2.173, 3.764, 4.877], [2.173, 1.255, 5.757], [-2.173, 1.255, 5.757], [0.0, 5.018, 5.757], [2.177, 1.26, 8.413], [-2.168, 1.266, 8.402], [-0.003, 5.028, 8.401], [2.173, 3.779, 9.27], [6.516, 3.768, 9.283], [-2.165, 3.768, 9.289], [2.18, 3.796, 11.912], [6.503, 3.784, 11.93], [-2.153, 3.785, 11.938], [2.172, 1.281, 12.769], [4.341, 5.04, 12.898], [0.013, 5.05, 12.911], [-3.15, 2.571, 15.417], [2.426, 1.499, 15.408], [-1.299, 4.732, 15.405], [1.493, 4.194, 15.4], [0.576, 6.877, 15.42], [4.292, 3.659, 15.411], [-0.364, 2.034, 15.446], [-2.824, 4.19, 17.776], [2.748, 3.112, 17.774], [1.825, 5.795, 17.789], [-0.983, 6.348, 17.797], [0.888, 0.951, 17.801], [-0.041, 3.642, 17.802], [-1.906, 1.501, 17.837], [0.265, 5.238, 20.175], [-4.38, 3.627, 20.181], [-0.663, 0.406, 20.205], [3.051, 4.699, 20.198], [-2.527, 5.778, 20.194], [1.201, 2.543, 20.192], [-1.6, 3.096, 20.208], [0.58, 6.838, 22.563], [2.452, 1.464, 22.603], [-0.358, 2.007, 22.62], [-3.141, 2.541, 22.614], [4.296, 3.628, 22.607], [1.502, 4.141, 22.597], [-1.286, 4.685, 22.606]]}}], "notes_on_the_results": {"notes": ["in cells 1 and 2 the two interfaces together are rich in the semiconductor's anions, as the search could choose among a face's endings and add atoms; a real contact with fewer to draw on could have another barrier", "at electron barriers under 0.16 eV the Fermi level is inside r²SCAN's own conduction band, whose electrons may hold the barrier up", "the search could add or remove atoms at the chemical potentials given, as if from a reservoir, and the interface energy includes what that gained; had the two crystals been their only source, with pure elements left over, the same cells would give 0.88 J/m², or less if those elements reacted in turn", "the calculated gap is 0.2 to 0.4 eV narrower than the measured one"]}, "run_times": ["structure search with the learned potential PET-MAD, 2 runs (85 to 112 atoms): 622 to 628 s each on 16 vCPUs (AMD EPYC).", "r²SCAN relaxation in our DFT code, 2 runs (85 to 112 atoms): 111 to 295 s each on 16 vCPUs (AMD EPYC, Intel Xeon).", "r²SCAN single point in our DFT code (112 atoms): 1,059 s on 16 vCPUs (AMD EPYC).", "r²SCAN single point in our DFT code (85 atoms): 132 s on 16 vCPUs (AMD EPYC)."]}